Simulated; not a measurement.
{"material": "amorphous SiO₂/largely crystalline HfO₂ with an oxide layer of 50% Dy and 50% La", "family": "dipole layers between amorphous silica and largely crystalline hafnia", "design": {"dopant": "La", "codopant": "Dy", "share": 50}, "added_cations_1e14_per_cm2": {"Dy": 3.63, "La": 3.63}, "method": "Learned potentials made this structure. NEP89 quenched the two films, and PET-MAD relaxed them, and then, with every mass set to 25 u, melted the middle of the stack at 5000 K, held it at 3200 K for 4.5 ps, cooled it to 1400 K in 9 ps and then to 100 K, and relaxed it. r²SCAN in our DFT code at 500 eV (PAW, Γ point, dipole correction) then relaxed it for up to 12 steps, towards 0.12 eV/Å. Atoms tagged 0 stayed where the potentials put them, and those tagged 2 moved as one body. The undoped stacks' and crystalline oxides' values were calculated beforehand in our DFT code, with the same PAW files. A threshold shift is the vacuum step of a blank, which is the same stack with a layer of HfO₂, less this stack's. The learned potential is poor for open 4f shells, so it melted Y in place of Dy, and only the DFT relaxation tells the two apart. There Dy is trivalent, with its 4f electrons held in the core, so their levels are left out of the gap.", "check_against_measurements": "This method missed its check: for six elements, differences between mean shifts were 0.32 V off, where 0.25 was allowed and predicting no change gives 0.44. That supports a large change's direction, and not its size. The other quantities are unchecked. Measured with Dy alone, in other stacks: about −0.25 V from a 1 nm cap, of which an unknown share reached the interface (Van Elshocht et al., Journal of Vacuum Science and Technology B 27, 209, 2009).", "limits": "There is no silicon channel, gate metal or fixed charge, and the layer was put at the interface by hand. The potentials have no explicit long-range electrostatics. PET-MAD's energies favour large dipoles more than r²SCAN's do, so it probably exaggerates differences between layers. The slab's free faces can set its gap. The melt's height is fixed by an assumed volume for each oxide, which the added thickness mostly repeats.", "note": "This is one small glass. Its step scatters from glass to glass by 0.6 to 1.2 V, depending on the layer, so only the mean of many is a prediction. A state's shares are as our DFT code divides it among the atoms, and another division would give other shares.", "caution": "Some of these results are doubtful; see the notes after them.", "zero_of_the_shifts": "The blank only adds HfO₂ to HfO₂, which should shift nothing, yet its vacuum step lies 0.26 ± 0.05 V from that of the stack with no layer, for an unknown cause. So the zero of these shifts is unsure by about that much, and those from the blank were mostly more negative than the measured ones.", "threshold_shift_of_all_cells_V": {"mean": -0.479, "standard_error": 0.073, "cells": 128, "mean_from_the_stack_with_no_layer": -0.215}, "r2SCAN": {"vacuum_step_hafnia_less_silica_eV": -0.242, "slab_gap_eV": 3.793, "highest_filled_state_shares": {"O": 0.96, "Si": 0.0, "Hf": 0.04, "Dy": 0.0, "La": 0.0}, "lowest_empty_state_shares": {"O": 0.12, "Si": 0.01, "Hf": 0.0, "Dy": 0.0, "La": 0.87}, "threshold_shift_V": -1.18, "largest_force_left_eV_per_angstrom": 0.187, "dopants": {"Dy": {"effective_coordination_number": 5.63, "oxygen_bond_angstrom": 2.273, "share_of_its_oxygens_on_Si": 0.5, "share_of_its_oxygens_on_Hf": 0.62}, "La": {"effective_coordination_number": 5.34, "oxygen_bond_angstrom": 2.467, "share_of_its_oxygens_on_Si": 0.64, "share_of_its_oxygens_on_Hf": 0.36}}, "Si_O_Si_bridges": 37, "oxygens_on_one_Si": 22, "O_O_bonds": 0}, "structure_from_the_learned_potentials": {"cell_angstrom": [10.5, 10.5, 29.0], "elements": "O O Si O O O O O O Si Si O Si Si Si O O O Si O O O Si O O O Si Si O O Si O O O Si O Si O O Si O O O O O Si O Si O Si Si O O Si Si Si O O O O O Si O O O O Si Si O O O O Hf Hf O Hf O O Hf O Hf O O Hf Hf O Hf O Hf O O O O O O Hf O O O O O Hf O Hf O O Hf Hf O O Hf O O O O O O O O O Hf O O O O Hf O O Hf Hf Hf O O Hf O Hf Hf O O O O O Hf O O O Dy O O La O La La O Dy Dy O O O O La O Dy O", "tags": "10000100011111010100010000011110100100011101110110011100100100010010101011121212111122212122221111112211112121212221212212112212111122222222112211111111111111111111", "positions_angstrom": [[5.495, 4.359, 9.996], [2.27, 1.735, 8.195], [4.449, 5.534, 5.998], [8.019, 7.15, 5.005], [8.524, 3.012, 6.23], [2.452, 5.991, 10.496], [5.318, 6.712, 5.257], [0.569, 9.319, 8.445], [6.514, 10.289, 7.495], [2.696, 0.73, 9.385], [2.14, 6.49, 14.417], [5.914, 8.637, 9.645], [7.341, 1.381, 15.104], [0.436, 0.946, 11.363], [6.81, 8.898, 8.313], [10.396, 3.606, 13.539], [5.598, 1.404, 5.632], [8.342, 9.05, 8.94], [6.651, 0.181, 5.897], [6.735, 7.722, 7.203], [9.37, 0.597, 7.649], [1.643, 1.711, 12.205], [8.494, 4.187, 7.342], [1.124, 5.967, 8.121], [9.398, 8.479, 6.696], [2.342, 7.92, 6.974], [1.857, 1.486, 6.607], [9.573, 3.572, 10.012], [3.702, 1.3, 10.488], [6.379, 4.674, 12.492], [9.924, 3.256, 15.004], [7.057, 4.287, 8.042], [8.481, 2.273, 18.488], [2.818, 5.676, 5.904], [5.484, 4.293, 8.387], [10.042, 2.139, 10.656], [4.62, 2.615, 6.13], [8.17, 0.663, 5.46], [8.886, 5.684, 6.926], [6.199, 7.91, 11.126], [6.167, 4.908, 16.29], [0.72, 2.938, 16.007], [1.88, 10.378, 6.376], [1.295, 6.908, 13.052], [8.935, 1.9, 15.243], [1.002, 6.028, 9.763], [4.791, 5.529, 7.593], [5.253, 6.247, 16.643], [7.284, 8.62, 12.086], [1.972, 9.331, 7.609], [1.638, 6.504, 6.654], [8.171, 4.122, 10.588], [10.212, 10.231, 12.103], [6.736, 4.873, 10.975], [9.27, 1.555, 6.326], [6.573, 7.714, 5.583], [0.283, 4.639, 10.369], [0.367, 1.914, 6.048], [4.869, 4.063, 5.398], [1.207, 5.571, 15.434], [4.868, 2.918, 7.732], [9.285, 6.987, 6.044], [3.149, 9.836, 8.601], [6.438, 1.956, 13.932], [9.59, 3.572, 8.37], [6.321, 9.27, 5.11], [3.314, 1.337, 12.125], [9.541, 9.507, 7.952], [1.418, 0.212, 10.262], [3.066, 2.214, 5.81], [0.269, 7.32, 10.424], [0.346, 6.641, 5.652], [4.693, 1.935, 19.627], [1.386, 10.338, 19.769], [10.053, 0.573, 20.35], [3.145, 0.871, 22.458], [6.458, 0.909, 20.327], [8.395, 9.962, 21.979], [1.96, 9.09, 16.649], [6.643, 7.557, 23.992], [7.437, 3.708, 17.609], [4.963, 0.443, 18.252], [3.463, 3.457, 20.242], [8.884, 9.152, 16.155], [10.144, 6.118, 22.469], [3.141, 4.744, 23.943], [8.398, 3.454, 23.565], [7.465, 8.812, 19.608], [4.896, 8.705, 23.563], [2.955, 6.189, 20.298], [1.396, 7.234, 22.177], [4.893, 1.989, 22.172], [4.895, 7.236, 22.174], [3.142, 9.994, 23.926], [3.842, 2.763, 12.638], [8.231, 0.184, 19.642], [8.751, 7.652, 17.519], [0.23, 9.703, 15.774], [0.968, 2.243, 19.277], [10.22, 6.174, 20.228], [10.143, 7.556, 23.992], [3.145, 6.117, 22.469], [0.909, 7.366, 17.246], [4.458, 1.418, 16.534], [8.861, 10.35, 17.756], [5.943, 3.476, 18.934], [6.644, 6.121, 22.466], [1.41, 7.069, 19.214], [10.148, 2.304, 23.986], [6.75, 6.184, 20.358], [8.395, 8.708, 23.564], [3.694, 10.188, 15.843], [8.4, 4.713, 21.986], [1.399, 1.988, 22.167], [1.39, 9.96, 21.979], [1.512, 0.188, 17.796], [6.647, 10.0, 23.935], [3.656, 2.916, 15.388], [4.9, 9.961, 21.98], [10.149, 4.746, 23.943], [1.588, 3.873, 20.025], [3.145, 2.301, 23.992], [8.527, 5.32, 18.166], [6.901, 6.478, 10.684], [4.89, 4.71, 21.986], [4.894, 3.453, 23.567], [9.041, 4.355, 15.847], [6.645, 4.747, 23.937], [9.793, 6.2, 16.466], [8.405, 6.923, 19.495], [2.48, 4.059, 16.616], [2.76, 8.63, 18.694], [8.393, 7.237, 22.175], [10.147, 0.869, 22.459], [6.645, 2.307, 23.988], [1.395, 8.704, 23.563], [6.645, 0.871, 22.46], [3.147, 7.554, 23.995], [10.144, 9.998, 23.934], [8.396, 1.988, 22.172], [5.44, 7.391, 15.518], [3.242, 0.603, 20.349], [1.397, 3.453, 23.565], [1.395, 4.709, 21.984], [1.475, 4.896, 18.317], [6.504, 2.002, 16.428], [10.316, 1.558, 17.506], [9.262, 7.413, 14.98], [3.271, 5.427, 13.875], [5.045, 8.981, 19.573], [3.505, 2.593, 17.846], [9.437, 8.089, 12.395], [1.836, 4.211, 12.413], [0.329, 8.642, 19.699], [4.719, 8.919, 14.251], [5.248, 3.852, 14.05], [3.57, 10.372, 12.743], [2.714, 7.924, 14.964], [5.442, 6.869, 18.153], [7.403, 10.236, 15.181], [2.527, 8.163, 11.376], [4.775, 7.877, 11.954], [4.885, 5.254, 19.68], [3.74, 5.567, 16.771]]}, "structure_after_r2SCAN": {"cell_angstrom": [10.5, 10.5, 29.0], "elements": "O O Si O O O O O O Si Si O Si Si Si O O O Si O O O Si O O O Si Si O O Si O O O Si O Si O O Si O O O O O Si O Si O Si Si O O Si Si Si O O O O O Si O O O O Si Si O O O O Hf Hf O Hf O O Hf O Hf O O Hf Hf O Hf O Hf O O O O O O Hf O O O O O Hf O Hf O O Hf Hf O O Hf O O O O O O O O O Hf O O O O Hf O O Hf Hf Hf O O Hf O Hf Hf O O O O O Hf O O O Dy O O La O La La O Dy Dy O O O O La O Dy O", "tags": "10000100011111010100010000011110100100011101110110011100100100010010101011121212111122212122221111112211112121212221212212112212111122222222112211111111111111111111", "positions_angstrom": [[5.542, 4.431, 9.993], [2.27, 1.735, 8.195], [4.449, 5.534, 5.998], [8.019, 7.15, 5.005], [8.524, 3.012, 6.23], [2.526, 6.117, 10.384], [5.318, 6.712, 5.257], [0.569, 9.319, 8.445], [6.514, 10.289, 7.495], [2.752, 0.754, 9.36], [2.521, 6.74, 14.246], [5.888, 8.719, 9.618], [7.847, 1.739, 14.725], [0.579, 1.053, 11.398], [6.81, 8.898, 8.313], [10.733, 4.081, 13.223], [5.598, 1.404, 5.632], [8.343, 9.047, 8.938], [6.651, 0.181, 5.897], [6.735, 7.722, 7.203], [9.37, 0.597, 7.649], [1.844, 1.824, 12.156], [8.494, 4.187, 7.342], [1.124, 5.967, 8.121], [9.398, 8.479, 6.696], [2.342, 7.92, 6.974], [1.857, 1.486, 6.607], [9.662, 3.623, 10.017], [3.807, 1.405, 10.352], [6.488, 5.03, 12.398], [10.356, 3.736, 14.714], [7.057, 4.287, 8.042], [9.05, 2.693, 17.97], [2.818, 5.676, 5.904], [5.484, 4.293, 8.387], [10.146, 2.201, 10.676], [4.62, 2.615, 6.13], [8.17, 0.663, 5.46], [8.886, 5.684, 6.926], [6.224, 7.924, 11.037], [6.687, 5.153, 15.856], [1.191, 3.412, 15.646], [1.88, 10.378, 6.376], [1.596, 7.054, 12.917], [9.406, 2.355, 14.994], [1.035, 6.093, 9.751], [4.791, 5.529, 7.593], [5.827, 6.523, 16.234], [7.17, 8.68, 12.122], [1.972, 9.331, 7.609], [1.638, 6.504, 6.654], [8.25, 4.201, 10.559], [10.365, 10.33, 12.142], [6.842, 5.006, 10.874], [9.27, 1.555, 6.326], [6.573, 7.714, 5.583], [0.385, 4.677, 10.322], [0.367, 1.914, 6.048], [4.869, 4.063, 5.398], [1.614, 5.99, 15.393], [4.868, 2.918, 7.732], [9.285, 6.987, 6.044], [3.149, 9.836, 8.601], [7.131, 2.291, 13.426], [9.59, 3.572, 8.37], [6.321, 9.27, 5.11], [3.511, 1.431, 12.009], [9.541, 9.507, 7.952], [1.501, 0.258, 10.275], [3.066, 2.214, 5.81], [0.261, 7.358, 10.4], [0.346, 6.641, 5.652], [5.317, 2.547, 19.329], [1.958, 11.297, 19.434], [10.574, 1.358, 19.995], [3.684, 1.711, 22.094], [7.118, 1.74, 19.996], [8.933, 10.803, 21.615], [2.603, 9.523, 16.265], [7.182, 8.398, 23.629], [8.017, 4.202, 17.261], [5.53, 0.891, 18.099], [3.982, 4.123, 19.954], [9.475, 9.627, 15.859], [10.683, 6.959, 22.105], [3.679, 5.585, 23.579], [8.936, 4.294, 23.202], [7.996, 9.453, 19.282], [5.434, 9.546, 23.2], [3.702, 7.139, 19.962], [1.934, 8.075, 21.813], [5.432, 2.83, 21.809], [5.434, 8.077, 21.811], [3.681, 10.835, 23.562], [4.168, 2.787, 12.537], [8.77, 0.86, 19.29], [9.156, 8.136, 17.193], [0.777, 10.371, 15.56], [1.56, 2.834, 18.694], [10.694, 7.105, 19.849], [10.682, 8.397, 23.628], [3.683, 6.958, 22.106], [1.278, 7.965, 16.936], [4.843, 1.657, 16.376], [9.426, 10.784, 17.455], [6.559, 4.08, 18.62], [7.182, 6.961, 22.102], [2.054, 7.718, 18.837], [10.687, 3.144, 23.622], [7.12, 6.987, 20.024], [8.933, 9.549, 23.2], [4.338, 10.453, 15.433], [8.938, 5.553, 21.622], [1.937, 2.829, 21.803], [1.929, 10.8, 21.615], [2.446, 0.757, 17.391], [7.186, 10.841, 23.572], [4.006, 3.129, 15.215], [5.439, 10.802, 21.616], [10.688, 5.587, 23.58], [2.1, 4.362, 19.76], [3.683, 3.141, 23.629], [9.067, 5.785, 17.905], [7.023, 6.596, 10.467], [5.429, 5.551, 21.623], [5.433, 4.294, 23.204], [9.491, 4.844, 15.55], [7.184, 5.588, 23.574], [10.27, 6.658, 16.25], [8.831, 7.53, 19.129], [3.008, 4.429, 16.406], [3.604, 8.795, 17.86], [8.932, 8.078, 21.811], [10.685, 1.71, 22.096], [7.183, 3.147, 23.625], [1.934, 9.544, 23.2], [7.183, 1.712, 22.097], [3.686, 8.395, 23.631], [10.683, 10.839, 23.57], [8.935, 2.829, 21.809], [5.956, 7.584, 15.046], [3.752, 1.409, 20.044], [1.936, 4.293, 23.201], [1.934, 5.549, 21.62], [2.092, 5.511, 18.179], [6.805, 2.328, 15.926], [10.95, 1.804, 16.928], [9.758, 7.857, 14.692], [3.549, 5.537, 13.824], [5.594, 9.241, 19.214], [4.157, 3.12, 17.649], [9.481, 8.178, 12.315], [2.283, 4.402, 12.216], [1.34, 9.48, 19.266], [5.221, 9.086, 13.809], [5.721, 3.89, 13.958], [3.767, 10.424, 12.502], [3.17, 8.194, 14.623], [6.204, 7.195, 17.678], [8.008, 10.614, 14.853], [2.61, 8.365, 11.299], [4.794, 7.819, 11.811], [5.39, 5.82, 19.3], [4.326, 5.876, 16.551]]}, "notes_on_the_results": {"known_limit": "Where our DFT code holds a lanthanide's 4f shell in the core, it uses pslibrary's PAW files with an added f projector. That projector was set by agreement with VASP, so a repeat in VASP isn't wholly independent. "}, "run_times": ["melt and quench of 2 cells with the learned potential PET-MAD, 64 runs (164 atoms): 2,774 to 5,912 s each on 4 vCPUs (AMD EPYC, Intel Xeon).", "r²SCAN relaxation in our DFT code, 128 runs (164 atoms): 111 to 2,070 s each on 16 vCPUs (AMD EPYC, Intel Xeon).", "HSE06 single point in our DFT code, 4 runs (164 atoms): 469 to 1,177 s each on 16 vCPUs (AMD EPYC, Intel Xeon)."]}